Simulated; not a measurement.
{"formula": "Ba6Sb2PN", "space_group": "P2_1/c", "property": "relaxed structure and formation energy", "method": {"name": "r²SCAN+rVV10", "program": "dft"}, "notes": ["A learned potential took the relaxation's first steps, and DFT finished it. No distortion of lower symmetry was looked for, except any that an order of spins or orbitals brings, so the crystal may be unstable against one.", "The values with spin–orbit coupling rest on a further run, with no atom moved. All the others leave it out.", "The hull is built from a list of measured and predicted phases of these elements, in the same method. Most of those were relaxed by a learned potential and then loosely by DFT, which in a few left the potential's cell as it was.", "A label such as Ba1 counts that element's sites, in the structure's order.", "The formation energy is relative to bcc Ba, rhombohedral Sb, black P (measured enthalpies usually start from red P or else from white P, which lies higher) and N₂ molecules.", "Our list of phases has no other structure of this formula, so none was compared.", "Without spin–orbit coupling, a narrow gap in r²SCAN+rVV10 of a compound of Sb, Te, Hg or Tl can be too wide as well as too narrow."], "values": {"formation_energy_eV_per_atom": -1.141, "energy_above_hull_meV_per_atom": 64, "cohesive_energy_eV_per_atom": 3.87, "band_gap_eV": 0.89, "gap_is_direct": true, "least_direct_gap_eV": 0.89, "density_g_per_cm3": 4.92, "volume_Å3_per_atom": 37.55, "magnetic_order": "none", "formation_energy_with_spin_orbit_eV_per_atom": -1.143, "band_gap_with_spin_orbit_eV": 0.87, "least_direct_gap_with_spin_orbit_eV": 0.87, "dimensions_of_bonding": 3, "is_polar": false, "nearest_neighbours_Å": {"Ba–N": 2.78, "Ba–P": 3.11, "Ba–Sb": 3.49}, "neighbours": {"Ba1": "1 N at 2.78 Å, 1 P at 3.11 Å (N–Ba–P 153°) and 2 Sb at 3.52 and 3.54 Å [BaNPSb₂, with angles of 89 to 153°]", "Ba2": "1 N at 2.78 Å, 1 P at 3.13 Å, 3 Sb (1 at 3.49, 1 at 3.84 and 1 at 3.97 Å) and 4 Ba at 3.90 to 3.99 Å", "Ba3": "1 N at 2.82 Å, 1 P at 3.11 Å (N–Ba–P 150°), 3 Sb (1 at 3.51, 1 at 3.84 and 1 at 3.94 Å) and 4 Ba (2 at 3.94, 1 at 3.98 and 1 at 3.99 Å)", "Sb": "8 Ba at 3.49 to 3.97 Å [1 more Ba at 4.54 Å]", "P": "6 Ba (4 at 3.11 and 2 at 3.13 Å) [PBa₆ octahedron]", "N": "6 Ba (4 at 2.78 and 2 at 2.82 Å) [NBa₆ octahedron]"}, "lowest_mixture_of_other_formulas": [{"formula": "Ba5Sb2P", "space_group": "Pnma", "share_of_atoms": 0.492, "formation_energy_eV_per_atom": -1.256, "structure_is_by_analogy": true}, {"formula": "Ba3SbN", "space_group": "P6_3/mmc", "share_of_atoms": 0.385, "formation_energy_eV_per_atom": -1.132, "structure_is_from": "the Materials Project"}, {"formula": "Ba3P2", "space_group": "I-42d", "share_of_atoms": 0.077, "formation_energy_eV_per_atom": -1.259, "structure_is_from": "the Materials Project"}, {"formula": "Ba2PN3", "space_group": "P-1", "share_of_atoms": 0.046, "formation_energy_eV_per_atom": -1.19, "structure_is_by_analogy": true}], "energy_above_that_mixture_meV_per_atom": 64}, "structure": {"cell": {"a": 7.938, "b": 8.264, "c": 13.902, "beta": 124.57}, "sites": [["Ba", "4e", 0.1838, 0.0258, 0.265], ["Ba", "4e", 0.2566, 0.6872, 0.0422], ["Ba", "4e", 0.36, 0.2144, 0.0447], ["Sb", "4e", 0.2666, 0.0564, 0.7504], ["P", "2a", 0, 0, 0], ["N", "2d", 0.5, 0, 0.5]], "relaxed_in": "r²SCAN+rVV10", "before_relaxation": {"source": "a calculated one from the Alexandria database", "space_group": "P2_1/c", "cell": {"a": 8.024, "b": 8.423, "c": 14.055, "beta": 124.65}, "sites": [["Ba", "4e", 0.1763, 0.0312, 0.2643], ["Ba", "4e", 0.2567, 0.6863, 0.0452], ["Ba", "4e", 0.3641, 0.2114, 0.0482], ["Sb", "4e", 0.2685, 0.0616, 0.7502], ["P", "2a", 0, 0, 0], ["N", "2d", 0.5, 0, 0.5]]}}, "notes_on_the_results": {"notes": ["No moments survive from a start with parallel spins.", "The band gap is direct, at Γ."], "on_the_method": {"known_error": "On compounds with a large volume per atom in our tests, it missed measured formation enthalpies by 0.06 eV per atom and volumes by 1.7% on average. Its competing phases and elements may have used any of our builds. Put on one zero, their energies agreed within 0.13 meV per atom in nine of ten, but about one magnetic run in fifty ended in another state."}}, "run_times": {"relaxation_and_ground_state": ["The learned potential PET-MAD, first guess at the structure, which DFT may not use (20 atoms): 10 s on 4 vCPUs (AMD EPYC).", "r²SCAN+rVV10 single point, 2 runs (20 atoms): 10 s (24 k-points) and 14 s (18 k-points, spin-polarised) on 16 vCPUs (AMD EPYC).", "r²SCAN+rVV10 relaxation, 2 runs (20 atoms): 18 s (60 k-points, 2 steps) and 22 s (24 k-points, 6 steps) on 16 vCPUs (AMD EPYC).", "r²SCAN+rVV10 single point with band energies, 2 runs (20 atoms, 36 k-points): 17 s (bands at 20 k-points) and 41 s (bands at 84 k-points) on 16 vCPUs (AMD EPYC).", "r²SCAN+rVV10+SOC single point with band energies (20 atoms, 24 k-points, bands at 12 k-points): 34 s on 16 vCPUs (AMD EPYC).", "Together these used 42 vCPU-minutes."]}}